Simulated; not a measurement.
{"formula": "Na2O2·8H2O", "space_group": "C2/c", "property": "orbital make-up of the electronic states", "method": {"name": "r²SCAN+rVV10, with Löwdin's projections of the states", "program": "our DFT code", "known_error": "In our tests on 61 crystals, our DFT code and VASP agreed within 0.05 eV on a centre and 1 point on a share nine times in ten, but another choice of orbitals often changes a share by 10 to 60% of itself, and typically moves a centre by 0.1 eV, or by 0.3 for an early metal's d and 0.7 for a metal's p."}, "notes": ["Our DFT code projects the states on free atoms' orbitals, made orthogonal by Löwdin's method, and our own script averages over energy, so counts and shares are approximate.", "A shell's centre is the mean energy of the middle 80% of its filled states, over all its element's atoms, and its marks are the means around their 10% and 90% points. Its count includes its share of the bonds, so a formally empty shell has one too.", "What a shell has below the lowest energy that is counted, as in the 2s bands of N, O and F, is left out, so its count can be short.", "Energies are from the valence-band top, and states are counted down to −12 eV. A shell may have gaps between its marks, so its centre is a mean and needn't be a level. Weight in a distant band can pull a mark far out, and the centre too.", "The shares of the highest filled and the lowest empty state are means over any states that are degenerate with them. Those within 0.3 eV can differ, since a flatter band nearby can outweigh that state.", "The remaining notes are on the crystal's structure and ground state.", "The gap in r²SCAN+rVV10 is typically 20 to 30% too narrow, by our tests."], "caution": "Some of these results are doubtful; see the notes after them.", "structure": {"cell": {"a": 14.143, "b": 6.391, "c": 11.007, "beta": 118.22}, "sites": [["Na", "8f", 0.2014, 0.0057, 0.432], ["O", "8f", 0.0192, 0.4772, 0.6983], ["O", "8f", 0.0419, 0.1622, 0.4164], ["O", "8f", 0.1118, 0.1264, 0.7043], ["O", "8f", 0.1449, 0.3035, 0.014], ["O", "8f", 0.2128, 0.3403, 0.3438], ["H", "8f", 0.0215, 0.3075, 0.3754], ["H", "8f", 0.0542, 0.0202, 0.6655], ["H", "8f", 0.0688, 0.174, 0.5157], ["H", "8f", 0.0766, 0.2616, 0.7087], ["H", "8f", 0.081, 0.3689, 0.9347], ["H", "8f", 0.1195, 0.2585, 0.0771], ["H", "8f", 0.1441, 0.4135, 0.2855], ["H", "8f", 0.2375, 0.1308, 0.6923]], "relaxed_in": "r²SCAN+rVV10", "starting_structure": "a calculated one from the Materials Project"}, "values": {"filled_shells": {"O 2p": {"electrons_per_atom": 4.9, "centre_eV": -4.17, "lower_mark_eV": -8.1, "upper_mark_eV": -1.4}, "H 1s": {"electrons_per_atom": 0.4, "centre_eV": -7.54, "lower_mark_eV": -8.5, "upper_mark_eV": -4.6}}, "shares_within_0.3_eV_of_the_valence_band_top_percent": {"O 2p": 96, "H 1s": 3, "the rest": 1}, "shares_within_0.3_eV_of_the_conduction_band_bottom_percent": {"O 2p": 32, "H 1s": 26, "the rest": 42}, "shares_of_the_highest_filled_state_percent": {"O 2p": 96, "H 1s": 2, "the rest": 1}, "shares_of_the_lowest_empty_state_percent": {"H 1s": 30, "O 2p": 3, "the rest": 67}}, "ground_state": {"method": "r²SCAN+rVV10", "program": "our DFT code", "energy_above_hull_meV_per_atom": 16, "magnetic_order": "none"}, "notes_on_the_results": {"notes": ["The rest of the states lies in shells that aren't named, such as most elements' outer s, or in no orbital, as between the atoms. At the conduction-band bottom it is so large that the named shells are a poor description. Most metals' empty p shells aren't projected on, so their neighbours' counts and shares take in part of that weight."]}, "run_times": {"this_property": ["Our DFT code, r²SCAN+rVV10 single point with density of states (56 atoms, 5×5×5 k-mesh, 10×10×10 k-mesh for the density of states): 1.9 min on 16 vCPUs (AMD EPYC)."]}}